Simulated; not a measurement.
{"formula": "Co2ZrSn", "space_group": "Fm-3m", "property": "phonon spectrum", "method": {"name": "harmonic phonons by finite displacements in r²SCAN", "program": "The DFT code for the forces and phonopy 4.13 for the interpolation, with our own scripts for the force constants and sums", "known_error": "In our tests on crystals that r²SCAN makes magnetic metals, the highest optical frequency at Γ, without any longitudinal shift, was typically 4% from the measured one and at worst 19% (12 crystals), but it gave a stable ferromagnet (hcp Co) a large imaginary mode in two programs."}, "notes": ["The force constants are from frozen waves at 6 distinct wavevectors, on a superlattice that is at least 12 Å across.", "The electrons are smeared by 0.15 eV, which weakens any anomaly that comes from the Fermi surface.", "The sums over the modes are given whether or not the crystal survives to each temperature, and leave out anharmonicity, thermal expansion, the electrons' part and the spins' part.", "The k-points can move a metal's low modes far: in our tests a denser mesh raised one by half in one metal, and made a large imaginary one real in another.", "The spectrum is that of this magnetic state, and weak moments that the real metal lacks could hide an instability.", "An instability that the Fermi surface causes between the calculated wavevectors could be missed, as could a weak one to a uniform strain.", "The Debye temperature is that of a Debye spectrum with the same mean frequency, and can lie far from the usual one, which rests on the sound waves.", "The dispersion's lines are in the reciprocal axes of the conventional cell, and run from Γ up to the wave that doubles the primitive cell. A point with * is interpolated, which is least sure for the lowest branches, and can make a real mode imaginary.", "The values leave out spin–orbit coupling.", "The remaining notes are on the crystal's structure and ground state.", "r²SCAN can give a metal moments that are too large, or that the real one lacks, and can choose the wrong order."], "structure": {"cell": {"a": 6.261}, "sites": [["Co", "8c", 0.25, 0.25, 0.25], ["Zr", "4a", 0, 0, 0], ["Sn", "4b", 0.5, 0.5, 0.5]], "relaxed_in": "r²SCAN", "starting_structure": "a measured one from the Crystallography Open Database"}, "values": {"has_imaginary_modes": false, "highest_frequency_cm-1": 243, "optical_frequencies_at_gamma_cm-1": [187, 187, 187, 191, 191, 191, 210, 210, 210], "frequencies_at_zone_boundary_cm-1": {"X": [119, 120, 120, 147, 147, 178, 178, 189, 199, 233, 235, 235], "L": [122, 122, 129, 129, 161, 179, 205, 205, 206, 210, 213, 213]}, "dispersion_cm-1": {"(ζ, 0, 0)": {"ζ = 0": [0, 0, 0, 187, 187, 187, 191, 191, 191, 210, 210, 210], "ζ = 1/4*": [44, 44, 72, 171, 171, 183, 192, 199, 199, 215, 215, 219], "ζ = 1/2": [85, 85, 128, 151, 151, 164, 192, 196, 196, 224, 224, 239], "ζ = 3/4*": [114, 114, 132, 141, 141, 177, 186, 186, 190, 232, 232, 242], "ζ = 1": [119, 120, 120, 147, 147, 178, 178, 189, 199, 233, 235, 235]}, "(ζ, ζ, 0)": {"ζ = 0": [0, 0, 0, 187, 187, 187, 191, 191, 191, 210, 210, 210], "ζ = 1/4*": [57, 62, 101, 160, 167, 184, 189, 199, 204, 213, 218, 221], "ζ = 1/2": [94, 108, 130, 163, 168, 182, 184, 188, 195, 219, 220, 229], "ζ = 3/4*": [117, 121, 126, 149, 158, 170, 179, 186, 204, 226, 228, 234], "ζ = 1": [119, 120, 120, 147, 147, 178, 178, 189, 199, 233, 235, 235]}, "(ζ, ζ, ζ)": {"ζ = 0": [0, 0, 0, 187, 187, 187, 191, 191, 191, 210, 210, 210], "ζ = 1/8*": [38, 38, 64, 172, 180, 180, 196, 196, 201, 212, 212, 216], "ζ = 1/4*": [71, 71, 121, 162, 166, 166, 201, 201, 203, 213, 213, 224], "ζ = 3/8*": [99, 99, 148, 148, 151, 179, 192, 204, 204, 213, 213, 222], "ζ = 1/2": [122, 122, 129, 129, 161, 179, 205, 205, 206, 210, 213, 213]}}, "density_of_states": {"bin_width_cm-1": 20, "percent_of_modes": [0, 0, 1, 1, 3, 9, 11, 10, 13, 22, 12, 17, 0]}, "mean_frequency_cm-1": 173, "mean_frequency_by_element_cm-1": {"Co": 177, "Zr": 186, "Sn": 151}, "debye_temperature_of_the_mean_frequency_K": 331, "widest_gap_cm-1": 0, "zero_point_energy_meV_per_atom": 32.1, "vibrational_free_energy_meV_per_atom": {"50 K": 32, "100 K": 29, "200 K": 13, "298 K": -15, "600 K": -142, "1000 K": -370}, "vibrational_entropy_J_per_K_mol_atoms": {"50 K": 1.9, "100 K": 9.0, "200 K": 22.2, "298 K": 31.2, "600 K": 48.1, "1000 K": 60.7}, "isochoric_heat_capacity_J_per_K_mol_atoms": {"50 K": 5.4, "100 K": 15.3, "200 K": 21.8, "298 K": 23.5, "600 K": 24.6, "1000 K": 24.8}, "isochoric_specific_heat_at_298_K_J_per_g_K": 0.286, "mean_on_site_force_constant_N_per_m": {"Co": 113, "Zr": 198, "Sn": 174}, "rms_displacement_along_one_axis_at_298_K_Å": {"Co": 0.072, "Zr": 0.059, "Sn": 0.062}, "rms_displacement_along_one_axis_at_0_K_Å": {"Co": 0.042, "Zr": 0.033, "Sn": 0.032}}, "ground_state": {"method": "r²SCAN", "program": "dft", "energy_above_hull_meV_per_atom": 0, "magnetic_order": "ferromagnetic"}, "notes_on_the_results": {"notes": ["The zone's boundary is listed only where a wave doubles the cell. The softest mode there has 66% of its kinetic energy on Sn and 34% on Zr, and moves the atoms mostly along the wavevector. Sn moves furthest.", "The spectrum has no gap wider than 6 cm⁻¹.", "The forces are those of its calculated ferromagnetic order at 0 K."]}, "run_times": {"this_property": ["r²SCAN single point (4 atoms, 3,456 k-points, spin-polarised): 20 s on 4 vCPUs (AMD EPYC).", "r²SCAN single point, 11 runs (spin-polarised): from 61 s (4 atoms, 3,456 k-points) to 6.4 min (16 atoms, 864 k-points) on 16 vCPUs (AMD EPYC), summing to 33 min.", "phonopy, phonon spectrum and thermal properties from given force constants (4 atoms): 2 s on 4 vCPUs (AMD EPYC).", "phonopy, phonon density of states from given force constants (4 atoms): 2 s on 4 vCPUs (AMD EPYC).", "phonopy, phonon dispersion from given force constants (4 atoms): 2 s on 4 vCPUs (AMD EPYC).", "Together these used 8.9 vCPU-hours."]}}